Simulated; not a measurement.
{"formula": "Fe2Al", "space_group": "I4_1/amd", "property": "magnetic moments under pressure", "method": {"name": "r²SCAN, from cells of slightly less and more volume with the shape and atoms relaxed, at 0 K", "program": "dft", "known_error": "In our tests of r²SCAN on three strongly magnetic metals, the net moment's fall with pressure was within 12% of the measured one in two of them, but three times too small in YFe₂, and in 29 crystals whose d ln m/d ln V was 1 or more, another meta-GGA found no magnetic order in half, and typically differed by a factor of two in the rest."}, "notes": ["The remaining notes are on the crystal's structure and ground state.", "r²SCAN puts the magnetic metals Cr, Fe and Co too low in energy beside many of their compounds, so one that has been made can seem unstable, most of all where that element is among its competing phases.", "r²SCAN can give a metal moments that are too large, or that the real one lacks, and can choose the wrong order."], "caution": "Some of these results are doubtful; see the notes after them.", "structure": {"origin_choice": 2, "cell": {"a": 3.633, "c": 22.664}, "sites": [["Fe", "8e", 0, 0.25, 0.1253], ["Fe", "8e", 0, 0.25, 0.2915], ["Al", "8e", 0, 0.25, 0.7941]], "relaxed_in": "r²SCAN", "starting_structure": "a calculated one from the Alexandria database"}, "values": {"log_moment_slope_with_log_volume": 0.74, "hydrostatic_bulk_modulus_GPa": 147}, "ground_state": {"method": "r²SCAN", "program": "dft", "energy_above_hull_meV_per_atom": 48, "magnetic_order": "ferromagnetic"}, "notes_on_the_results": {"notes": ["With 2% less and more volume (steps of 0.02 in ln V), and the shape and atoms relaxed, in the same magnetic order, the pressure changes by +3.07 and −2.81 GPa, which is a bulk modulus of 147 GPa. Each 1% of volume changes a by 0.31% and c by 0.37%.", "The integral of the spin density's size, which is 1.90 μB per atom, changes by −1.49% when squeezed and by +1.47% when stretched, so d ln m/d ln V is 0.74. The net moment changes by −0.058 and +0.056 μB per formula unit.", "In this method a strain lowers the structure's energy, so it is mechanically unstable, and these results are for it with its symmetry kept.", "The remaining notes are on the crystal's structure and ground state.", "The crystal lies 48 meV per atom above another structure of this formula, one from Alexandria in space group P-3m1."]}, "run_times": {"this_property": ["r²SCAN relaxation in a fixed cell, 7 runs (12 atoms, 675 k-points, spin-polarised): from 16 s to 46 s (both of those: 3 steps) on 16 vCPUs, summing to 3.4 min."]}}